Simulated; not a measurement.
{"formula": "As2Se3", "space_group": "C2/m", "property": "vacancy", "of": {"defect": "As vacancy", "site": ["As", "4i", 0.1154, 0, 0.4328], "charge": 0}, "method": {"name": "r²SCAN+rVV10 supercell, relaxed in a fixed cell", "program": "dft", "known_error": "In 25 pure metals the vacancy's energy was 0.3 eV from the measured one on average and up to 1.1 eV off, and five vacancies other than O's in compounds with a gap were 0.2 to 1.1 eV too low; no alloy or metallic compound was checked, and of magnetic compounds only two oxides, whose O vacancies were 0.3 and 0.9 eV too high."}, "notes": ["It is in a supercell of 60 atoms that repeats every 11.2 Å.", "In the compound the chemical potential of As is at most its element's, and wherever it is lower, the vacancy costs less by as much.", "This functional tends to spread holes that may really be localised, with a distortion and a deep level, and no starting structure was made to localise a single one.", "Only the neutral defect was calculated, though in a crystal with a gap a charged one may cost less.", "An element's sites are numbered in the order in which the structure lists them.", "The remaining notes are on the crystal's structure and ground state.", "The measured crystal that matches it was made under high pressure, and may be only metastable at normal pressure.", "A real form can lie above another if it is made at high pressure or temperature. DFT can also misrank two forms, as r²SCAN puts rutile above anatase, and hcp Co above bcc."], "caution": "The crystal's structure or ground state is in some doubt; see the notes after the results.", "structure": {"cell": {"a": 13.679, "b": 3.734, "c": 9.503, "beta": 94.74}, "sites": [["As", "4i", 0.1154, 0, 0.4328], ["As", "4i", 0.2955, 0, 0.8623], ["Se", "4i", 0.1309, 0, 0.9661], ["Se", "4i", 0.2728, 0, 0.3346], ["Se", "4i", 0.4665, 0, 0.7111]], "relaxed_in": "r²SCAN+rVV10", "starting_structure": "a measured one from the Crystallography Open Database"}, "values": {"formation_energy_with_its_atom_put_in_its_element_eV": 1.56, "the_same_with_no_atom_moved_eV": 2.71, "element_as": "grey As (space group R-3m)", "change_of_net_moment_muB": null}, "ground_state": {"method": "r²SCAN+rVV10", "program": "dft", "energy_above_hull_meV_per_atom": 14, "magnetic_order": "none"}, "notes_on_the_results": {"notes": ["Of the sites that DFT relaxed, the cheapest is As1.", "Relaxing moves the nearest atoms: 3 Se by between 0.81 Å inwards and 0.36 Å outwards. The only distance that shortens by 0.4 Å or more, to under 3.6 Å, is Se–Se, from 3.76 to 2.36 Å.", "It has no moment in this cell, where both spins share an odd number of electrons equally, though a lone vacancy would have at least one unpaired. The crystal's gap in r²SCAN+rVV10 is 0.77 eV, and the vacancy leaves 1.0 holes in the valence band or near it. Electrons or holes crowd the band of so small a cell, and an estimate of that, 0.03 eV, has been taken off the energy.", "A learned potential (PET-OMat) gave DFT its first guesses. It also pushed the atoms around this vacancy to look for other minima, and the lowest that it reached in that way led DFT to the form that counts. Such a search can miss a still lower one. Six further starting structures for DFT had a new bond between two of the vacancy's anions. Those gave no clearly lower form. Also relaxed: As2 from a pushed guess, 0.14 eV higher (its largest move is Se's 0.97 Å and its shortest new contact is Se–Se at 2.35 Å); As1 from its first guess, 0.31 eV higher (its largest move is As's 0.35 Å); As2 from a starting structure with bonded anions, 0.38 eV higher (its largest move is Se's 1.37 Å and its shortest new contact is Se–Se at 2.35 Å); As2 from a starting structure with bonded anions, 0.39 eV higher; As2 from a starting structure with bonded anions, 0.49 eV higher; As2 from its first guess, 0.51 eV higher; As2 from a starting structure with bonded anions, 0.54 eV higher.", "The remaining notes are on the crystal's structure and ground state.", "The crystal lies 14 meV per atom above another structure of this formula, a measured one (COD 9011471) in space group P2_1/c, whose strongest bonds, judged by their lengths, form layers.", "At its size, the gap in r²SCAN+rVV10 is typically 20 to 40% too narrow, by our tests, and can be under half the real one."]}, "run_times": {"this_property": ["The learned potential PET-OMat, relaxations of a supercell with a vacancy (59 atoms, 2 defect positions): 59 s on 16 vCPUs (Intel Xeon).", "r²SCAN+rVV10 relaxation in a fixed cell, 12 runs (8 k-points): from 64 s (59 atoms, 6 steps) to 3.2 min (59 atoms, 11 steps) on 16 vCPUs (AMD EPYC), summing to 20 min.", "r²SCAN+rVV10 single point, 27 runs: from 9 s (10 atoms, 180 k-points) to 3.0 min (59 atoms, 30 k-points) on 16 vCPUs (AMD EPYC), summing to 34 min.", "r²SCAN+rVV10 single point (10 atoms, 48 k-points): 8 s on 4 vCPUs (AMD EPYC).", "Together these used 15 vCPU-hours.", "Its runs, timed or not, include those on the perfect crystal, but not any shared ones behind its element's energy."]}}